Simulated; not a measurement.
{"film": "amorphous Ta₃N₅", "guest": "Ba", "charge": "+2", "method": "Plane-wave PAW DFT in our DFT code, at Γ, in fixed periodic cells with one added atom of the guest. Many starts were proposed by a learned potential, and r²SCAN found every structure here, with a cutoff of 330 eV, coarse grids and a held total spin. Energies are single points at those structures, with a free spin and the program's search for lower electronic states, in r²SCAN, r²SCAN+rVV10 and PBEsol at 570 eV, and in HSE06 and DD-PBE0 at 510 eV. (The cutoffs are smooth, and the program's warnings quote their upper ends, 10% higher.) Another method may prefer another site, spin or path than r²SCAN's. DD-PBE0 is PBE0 with 1/ε∞ of exact exchange, here 0.11. A full shell with a wide gap was tested for a magnetic state only in r²SCAN. There is no spin–orbit coupling, and no thermal or zero-point term. A cell's highest filled and lowest empty Kohn–Sham levels are given where they lie at the guest, shifted for its images, which can put them outside the gap.", "cells": "The film is modelled by 5 periodic cells, with no surface, which were chosen from 8 for a low energy and a wide gap. They were quenched from the melt, with springs to keep hot anions from pairing: 3 by the learned potential NEP89, under 1 GPa, at a median of about 40 K/ps and 2 by the learned potential PET-MAD-S 1.6 at a median of about 300 K/ps. The learned potential PET-MAD-S 1.6 then annealed each briefly and kept whichever of 230 or more local disturbances lowered it, and r²SCAN+rVV10 relaxed it to zero stress. This record uses 2 of them.", "check_against_measurements": "This film and charge haven't been checked. In the method's main check, which it missed, singly charged ions' barriers in SiO₂ and As₂Se₃ were about a quarter too low. Six looser comparisons were from 56% too low to 31% too high, and four disputed or doubtful measurements were missed by factors of 2 to 9.", "known_errors": "Cells' barriers scatter by a median 21% of their mean. A missed chain leaves a barrier too high, and a missed site too low. Searched twice as hard from another seed, 11 barriers under 2.8 eV moved by a mean of 7% (37% at worst). Higher ones are usually too high: 11 moved by a mean of 12% (39% at worst), mostly downwards. The RPA, at r²SCAN's structures, differed from 113 full shells' barriers by a mean of 4%, and VASP's r²SCAN from 14 barriers by 1%. In cells four times as large, 9 barriers at charge +1 moved by a mean of 1.4%, and 3 other saddles weren't found again. Real films have rarer and deeper traps, and other defects, than a few small cells do.", "film_alone": {"atoms_in_a_cell": {"N": 70, "Ta": 42}, "density_g_per_cm3": 10.28, "r²SCAN_permittivity_at_Γ_as_a_median_of_three_cells": {"static": 42.15, "optical": 8.98}, "gap_at_Γ_eV": {"r²SCAN": 1.71, "r²SCAN+rVV10": 1.7, "PBEsol": 1.41, "HSE06": 2.33, "DD-PBE0": 2.14}}, "definitions": "A cell's barrier is the highest top on the lowest chain of hops found that takes the guest from its lowest site to a site at least 10 Å away, and counts from the lowest site. The search, in r²SCAN, pulled the guest from the low sites in many directions, ran elastic bands between some of them, converged the saddles that mattered, and relaxed to both sides of each. The other methods were run only at the first site and r²SCAN's one or two highest tops, so they can miss their own highest. It's that atom's own barrier, with no field and no other defect. The charge is the whole cell's, and the barrier has no correction for its images. The film's strain energy is that of its atoms as they stand, with the guest taken away, over the untouched film. Its lasting change compares the last site with the first, each emptied and relaxed. Two of the film's atoms count as bonded up to 0.33 Å over their covalent radii's sum, unless both are Si, Ge, B or P and they share two or more N, O or C neighbours. A bond is listed as broken or made only if their distance also changes by over 0.5 Å, and a metal's contacts with metals, Si or Ge aren't listed.", "this_charge's_mean_energy_over_the_stablest_at_mid-gap_eV": {"r²SCAN": 0.0, "HSE06": 0.0}, "mean_barrier_eV": {"r²SCAN": 7.19, "r²SCAN+rVV10": 7.16, "PBEsol": 6.29, "HSE06": 7.1, "DD-PBE0": 6.9}, "methods_spread_percent_of_r²SCAN's": 13, "methods_agree_on_the_cells'_order": true, "rates": {"about": "log₁₀ of the rate a second of such a move, from each method's mean barrier, with an assumed prefactor of 10¹³ a second, no field, and the film and the charge unchanged. An error of 0.2 eV is 1.5 powers of ten at 400 °C.", "100 °C": {"r²SCAN": -84.1, "r²SCAN+rVV10": -83.7, "PBEsol": -72.0, "HSE06": -82.9, "DD-PBE0": -80.2, "r²SCAN's_slowest_and_fastest_cells": [-99.6, -68.5]}, "400 °C": {"r²SCAN": -40.8, "r²SCAN+rVV10": -40.6, "PBEsol": -34.1, "HSE06": -40.2, "DD-PBE0": -38.7, "r²SCAN's_slowest_and_fastest_cells": [-49.4, -32.2]}}, "by_cell": {"cell 1": {"search": "3 paths that a learned potential proposed, 235 pulls and 4 bands met 98 sites and 17 converged saddles, in 13,980 force calls, of which the last 5,590 gained little or nothing.", "barrier_eV": {"r²SCAN": 8.34, "r²SCAN+rVV10": 8.31, "PBEsol": 7.39, "HSE06": 8.29, "DD-PBE0": 8.04}, "r²SCAN": {"lowest_site": {"film's_bonds_changed": {"broken": {"Ta–N": 1}, "made": {"Ta–N": 1}}, "neighbours_Å": "N 2.51, N 2.52, N 2.75, N 2.81, N 2.91, N 2.99, N 3.29", "guest's_Bader_charge_e": 1.51, "cell's_moment_μB": 0, "film's_strain_energy_eV": 1.28, "atoms_within_3.6_Å_of_the_guest_xyz": "N -0.75 -1.71 1.68; N 1.94 0.44 -1.55; N -1.89 1.50 -1.31; N 1.20 2.49 0.48; N -2.47 -1.22 -0.95; N -2.47 0.64 1.56; Ta -3.19 0.48 -0.25; N 2.12 0.38 2.50; Ta 2.92 -1.31 -1.56; Ta 0.02 -3.39 1.13; Ta 2.46 2.39 -1.08; N -0.99 -3.39 -0.68"}, "highest_top": {"distance_from_the_lowest_site_Å": 11.7, "film's_bonds_changed_since_then": {"broken": {"Ta–N": 40}, "made": {"Ta–N": 39}}, "neighbours_Å": "N 2.50, N 2.56, N 2.62, N 2.71, N 2.74, N 2.80, Ta 2.93, N 3.05, N 3.22", "guest's_Bader_charge_e": 1.41, "cell's_moment_μB": 0, "film's_strain_energy_eV": 7.92, "atoms_within_3.6_Å_of_the_guest_xyz": "N 2.07 1.35 -0.36; N 1.70 -0.71 1.77; N 0.27 -1.01 -2.40; N -1.30 -1.81 1.56; N -1.26 2.30 0.76; N -0.58 1.68 -2.16; Ta -1.51 -0.15 -2.50; N -2.09 -1.73 -1.39; Ta -2.47 1.12 1.64; Ta 0.23 -1.62 2.74; N -0.98 0.46 3.03; N 1.46 2.18 1.92; Ta 2.93 0.81 1.32; Ta 0.85 3.23 -0.11"}, "hops": [{"top_eV": 8.17, "neighbours_at_the_top_Å": "N 2.37, N 2.62, N 2.63, N 2.69, N 2.71, Ta 2.74, N 2.88, N 2.92, Ta 3.04", "next_site_eV": 2.07, "neighbours_there_Å": "N 2.58, N 2.67, N 2.68, N 2.69, N 2.81, N 2.87, N 2.96, N 3.10, N 3.29", "guest_moves_Å": 8.8, "film's_largest_move_Å": 2.0, "lesser_sites_passed": 11}, {"top_eV": 7.13, "top_is": "the highest point of a pull or a band, as no saddle converged", "neighbours_at_the_top_Å": "N 2.51, N 2.56, N 2.59, N 2.84, N 2.91, N 3.00, N 3.06, N 3.08", "next_site_eV": 3.94, "neighbours_there_Å": "N 2.60, N 2.72, N 2.73, N 2.84, N 2.96, N 3.00, N 3.28, N 3.40", "guest_moves_Å": 1.9, "film's_largest_move_Å": 2.1}, {"top_eV": 6.99, "top_is": "the highest point of a pull or a band, as no saddle converged", "neighbours_at_the_top_Å": "N 2.51, N 2.58, N 2.61, N 2.76, N 2.77, N 2.94, N 3.23", "next_site_eV": 1.53, "neighbours_there_Å": "N 2.67, N 2.69, N 2.69, N 2.80, N 2.87, N 3.07, N 3.09", "guest_moves_Å": 0.9, "film's_largest_move_Å": 1.4, "lesser_sites_passed": 1}, {"top_eV": 6.74, "top_is": "the highest point of a pull or a band, as no saddle converged", "neighbours_at_the_top_Å": "N 2.41, N 2.43, N 2.45, N 2.55, N 2.60", "next_site_eV": 1.0, "neighbours_there_Å": "N 2.56, N 2.65, N 2.72, N 2.72, N 3.12, N 3.27, N 3.28, N 3.28, N 3.30", "guest_moves_Å": 0.4, "film's_largest_move_Å": 1.7, "lesser_sites_passed": 1}, {"top_eV": 3.75, "top_is": "the highest point of a pull or a band, as no saddle converged", "neighbours_at_the_top_Å": "N 2.26, N 2.55, N 2.64, N 2.71, N 2.78, N 3.17, N 3.20, N 3.36", "next_site_eV": 0.97, "neighbours_there_Å": "N 2.57, N 2.67, N 2.70, N 2.72, N 2.92, N 3.08, N 3.23, N 3.33, N 3.38", "guest_moves_Å": 0.1, "film's_largest_move_Å": 0.7}, {"top_eV": 8.34, "top_is": "the highest point of a pull or a band, as no saddle converged", "neighbours_at_the_top_Å": "N 2.50, N 2.56, N 2.62, N 2.71, N 2.74, N 2.80, Ta 2.93, N 3.05, N 3.22", "next_site_eV": 7.14, "neighbours_there_Å": "N 2.58, N 2.67, N 2.77, N 2.82, N 2.83, N 2.87, Ta 2.95, N 2.98, N 3.25", "guest_moves_Å": 3.5, "film's_largest_move_Å": 2.0}], "film's_bonds_changed_at_the_end": {"broken": {"Ta–N": 43}, "made": {"Ta–N": 44}}, "lasting_change_in_the_film_eV": 3.26}}, "cell 2": {"search": "3 paths that a learned potential proposed, 279 pulls and 21 bands met 119 sites and 31 converged saddles, in 17,337 force calls, of which the last 5,004 gained little or nothing.", "barrier_eV": {"r²SCAN": 6.04, "r²SCAN+rVV10": 6.01, "PBEsol": 5.2, "HSE06": 5.9, "DD-PBE0": 5.77}, "r²SCAN": {"lowest_site": {"film's_bonds_changed": {"broken": {"Ta–N": 3}, "made": {"Ta–N": 3}}, "neighbours_Å": "N 2.53, N 2.68, N 2.75, N 2.77, N 2.88, N 2.91, N 2.94, N 3.05, N 3.32", "guest's_Bader_charge_e": 1.49, "cell's_moment_μB": 0, "film's_strain_energy_eV": 1.11, "atoms_within_3.6_Å_of_the_guest_xyz": "N 1.97 -1.15 1.09; N 0.81 1.15 2.28; N -1.36 -2.36 -0.35; N -0.53 2.71 -0.13; N -2.86 0.31 -0.03; N 0.46 0.95 -2.71; N 0.90 -2.03 -1.92; N 2.62 1.55 0.20; Ta -0.99 2.45 -2.00; N -2.10 -0.62 2.49; Ta -2.81 -1.65 0.98; Ta -0.09 2.83 1.98; Ta 0.49 -3.41 -0.42; Ta 0.27 -0.87 -3.36; Ta 2.79 0.62 2.05; N -1.78 -0.84 -2.93; N 0.39 -1.07 3.36"}, "highest_top": {"distance_from_the_lowest_site_Å": 4.5, "film's_bonds_changed_since_then": {"broken": {"Ta–N": 5}, "made": {"Ta–N": 11}}, "neighbours_Å": "N 2.43, N 2.49, N 2.54, N 2.57, N 2.63, N 2.76, Ta 2.93, N 3.09, N 3.18", "guest's_Bader_charge_e": 1.37, "cell's_moment_μB": 0, "film's_strain_energy_eV": 4.39, "atoms_within_3.6_Å_of_the_guest_xyz": "N -0.73 1.41 -1.83; N -1.23 1.02 1.91; N -0.60 -2.01 1.44; N 0.68 -1.36 -2.07; N 1.41 0.25 2.21; N 2.25 0.77 -1.41; Ta 0.10 -2.86 -0.60; Ta 0.37 2.35 1.78; Ta 0.83 0.51 -2.87; N 1.82 -2.43 0.59; N -1.92 -2.42 -0.73; Ta -0.99 -0.68 3.01; N 0.50 3.30 0.04; Ta 2.64 -1.28 2.08"}, "hops": [{"top_eV": 6.04, "neighbours_at_the_top_Å": "N 2.43, N 2.49, N 2.54, N 2.57, N 2.63, N 2.76, Ta 2.93, N 3.09, N 3.18", "next_site_eV": 2.65, "neighbours_there_Å": "N 2.50, N 2.51, N 2.56, N 2.62, N 2.66, N 2.92, N 3.07, Ta 3.25", "guest_moves_Å": 6.0, "film's_largest_move_Å": 1.3, "lesser_sites_passed": 3}, {"top_eV": 5.28, "top_is": "the highest point of a pull or a band, as no saddle converged", "neighbours_at_the_top_Å": "N 2.35, N 2.42, N 2.66, N 2.73, N 2.77, N 2.89, Ta 3.08, N 3.26, N 3.46", "next_site_eV": 4.62, "neighbours_there_Å": "N 2.45, N 2.52, N 2.61, N 2.81, N 2.84, Ta 2.91, N 2.96, N 3.00, N 3.09, N 3.11, N 3.24", "guest_moves_Å": 4.1, "film's_largest_move_Å": 1.3, "lesser_sites_passed": 4}, {"top_eV": 5.03, "neighbours_at_the_top_Å": "N 2.48, N 2.56, N 2.58, N 2.72, N 2.88, N 2.89, N 3.02, N 3.06, N 3.21, N 3.23", "next_site_eV": 4.16, "neighbours_there_Å": "N 2.62, N 2.64, N 2.66, N 2.71, N 2.85, N 2.95, N 2.96, N 3.15, N 3.27", "guest_moves_Å": 0.6, "film's_largest_move_Å": 1.1, "lesser_sites_passed": 2}, {"top_eV": 5.21, "neighbours_at_the_top_Å": "N 2.60, N 2.66, N 2.69, N 2.73, N 2.76, N 2.95, N 3.10", "next_site_eV": 3.37, "neighbours_there_Å": "N 2.75, N 2.82, N 2.90, N 2.93, N 2.95, N 2.99, N 3.01, N 3.04, Ta 3.06, N 3.15, Ta 3.27, N 3.37, N 3.42", "guest_moves_Å": 1.6, "film's_largest_move_Å": 2.4, "lesser_sites_passed": 1}, {"top_eV": 3.85, "neighbours_at_the_top_Å": "N 2.75, N 2.80, N 2.84, N 2.91, N 2.97, N 3.04, N 3.07, N 3.21, N 3.27, N 3.41", "next_site_eV": 2.13, "neighbours_there_Å": "N 2.75, N 2.77, N 2.78, N 2.94, N 2.94, N 3.00, N 3.18, N 3.24, N 3.31, N 3.32, N 3.34", "guest_moves_Å": 0.4, "film's_largest_move_Å": 1.7}, {"top_eV": 3.58, "neighbours_at_the_top_Å": "N 2.40, N 2.46, N 2.68, N 3.00, N 3.00, N 3.19, N 3.39", "next_site_eV": 1.62, "neighbours_there_Å": "N 2.52, N 2.72, N 2.74, N 2.88, N 3.05, N 3.06, N 3.24, N 3.28, N 3.33, N 3.35", "guest_moves_Å": 3.9, "film's_largest_move_Å": 0.9, "lesser_sites_passed": 1}], "film's_bonds_changed_at_the_end": {"broken": {"Ta–N": 21}, "made": {"Ta–N": 27}}, "lasting_change_in_the_film_eV": 2.24}}}, "doubts": ["Some of these results are doubtful; see the notes after them."], "notes_on_the_results": {"doubts": ["The highest top in cell 1 is the highest point of a pull or a band, as no saddle converged, so it's rough, and more often too high than too low.", "In cell 1 the guest leaves the film damaged, so a lower way probably exists, which may be a collective one.", "In cell 2 the guest leaves the film damaged, so a lower way probably exists, which may be a collective one."]}, "run_times": ["further relaxations at one charge, in r²SCAN at the searches' cutoff, in our DFT code, 2 runs (113 atoms): 62 to 67 s each on one H100.", "a stretch of the search for hops, in r²SCAN at the searches' cutoff, in our DFT code, 5 runs (113 atoms): 335 to 1,043 s each on one H100.", "searches for saddles and their ends with a learned potential, and not DFT, 4 runs (113 atoms): 532 to 991 s each on one shared H100.", "saddles from proposed paths, in r²SCAN at the searches' cutoff, in our DFT code, 2 runs (113 atoms): 85 to 132 s each on one H100.", "single points in r²SCAN, with the search for lower states, in our DFT code, 8 runs (112 to 113 atoms): 362 to 1,060 s each on 8 vCPUs (AMD EPYC 9755).", "single points in r²SCAN, then r²SCAN+rVV10, then PBEsol, with the search for lower states, in our DFT code, 5 runs (113 atoms): 209 to 502 s each on 8 vCPUs (AMD EPYC 9755).", "single points in HSE06, then DD-PBE0, with the search for lower states, in our DFT code, 5 runs (113 atoms): 18 to 51 s each on one H100.", "relaxations of the film with the guest taken out, in r²SCAN at the searches' cutoff, in our DFT code, 2 runs (112 atoms): 225 to 802 s each on 4 vCPUs (AMD EPYC 9755).", "bands that could complete a lower chain, in r²SCAN at the searches' cutoff, in our DFT code (113 atoms): 31 s on one H100."]}